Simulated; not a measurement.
{"fragment": "RuCl2(CO)", "formula": "RuCOCl2", "face": "RuAl(110)", "about": "Part of a network of reactions for the thermal atomic layer deposition of RuAl on itself. The slab was cut from the crystal at rev-vdW-DF2's lattice (a = 2.993 Å), and is 6.3 Å thick, with its lowest 50% of atoms held and Al and Ru outermost. In rev-vdW-DF2 its surface energy is 42% above that of the lowest face that was tried, (100), at chemical potentials midway between those of the film's equilibria with its two neighbouring solids. In rev-vdW-DF2's tests of this slab with Cl, CO and an adatom, a finer k-mesh than the energies' moved an energy of adsorption by up to 0.007 eV (0.4%), a wider cell (where the site was the same) by 0.01 eV (0.6%), and more held layers by 0.05 eV (2.7%), where the percentages are of those energies' mean size. The clean slab has no moment in rev-vdW-DF2, but r²SCAN+rVV10 has a magnetic state that is 1 meV an atom lower, which isn't used.", "method": "Plane-wave PAW DFT. rev-vdW-DF2 made the structures and vibrations, from starts that learned potentials proposed, and r²SCAN+rVV10, optB88-vdW and RPBE are single points on those structures. optB88-vdW is close kin to rev-vdW-DF2, so their agreement shows little, and RPBE has no dispersion, so it binds large fragments too weakly. A star marks what is adsorbed. Each fragment is alone in its cell on a clean face, where a film that grows is crowded and rough. Energies are electronic, with no zero-point energy unless they say so. The slab is Al32Ru32, with its lowest 32 atoms held, in a cell of 1.01 nm² by 22.5 Å, with a dipole correction. Its k-mesh is 2×2 shifted for structures and 3×3 for energies, which are extrapolated from a Gaussian smearing of 0.2 eV. Each energy had a search for lower electronic states. rev-vdW-DF2's also tested for a magnet, and the other methods have spin only where it found one. Free molecules and solids were relaxed in rev-vdW-DF2 too, in cells and meshes of their own, and each method has one cutoff for them and the slab. Atoms count as bonded within 1.22 times the sum of their covalent radii plus 0.1 Å, and hollows of different stacking aren't told apart. Wavenumbers are with the slab held still, so by the reduced mass the stretch of a bond to one of its atoms is too low, by up to about half where that atom is much the lighter.", "search": "The learned potential PET-MAD relaxed 112 starts, which were made by docking it at random sites. It then tried 96 changes to the lowest. Another learned potential relaxed 144 more starts. DFT relaxed 5 of the proposed structures.", "known_errors": ["Against 9 binding energies of H, O and small molecules on Ru, Rh and Ir, derived from measurements, the mean absolute error was 0.33 eV (29% of the mean size) in rev-vdW-DF2, 0.49 (43%) in r²SCAN+rVV10, 0.33 (29%) in optB88-vdW and 0.29 (25%) in RPBE. In rev-vdW-DF2, all of them were too strong. RPBE's error is mostly that of NH₃ and two alkanes, which it binds too weakly or not at all. In rev-vdW-DF2, 7 differences between them of over 0.2 eV (0.61 on average) were 25% off, and 100% had the right sign. So rev-vdW-DF2 missed our pass mark (0.2 eV and 25%, with differences under 50% off and 85% right in sign). Trends between faces are barely tested. No measured case had a halogen, a precursor or a large ligand, or was on Mo or a compound.", "In all 26 whole reactions that were checked against tabulated enthalpies (of metal halides, carbonyls and RuO₄), all four methods put the way from the gaseous precursor to the film too far uphill, by a mean 1.6 to 1.9 eV a molecule (47% to 57% of the mean size). Their spread doesn't show this error, and how it's shared among the steps is unknown.", "A random 75 early fragments were searched again, about three times as hard and from another seed. In rev-vdW-DF2 that found a state over 0.1 eV lower (3% of a mean formation energy) in 6 of them, by at most 0.8 eV. The larger ones among them had had about 50 to 65 starts on PET-MAD, where later ones have 112."], "first_starts_that_became_something_else_on_PET-MAD": {"RuCl(CO)* + Cl*": 9}, "formation_energy_eV": {"reaction": "Ru(solid) + CH4(g) + H2O(g) + 2 HCl(g) → RuCl2(CO)* + 4 H2(g)", "rev-vdW-DF2": -0.63, "r²SCAN+rVV10": -0.76, "optB88-vdW": -0.77, "RPBE": 0.72, "range": "1.49 eV, 207% of their mean size (0.14 eV without RPBE)", "signs": "differ, but only by RPBE's"}, "in_rev-vdW-DF2": {"bonded": "Ru to 2 Al and 2 Ru; C to 1 Al and 2 Ru; O to 1 Ru; Cl to 2 Ru; Cl to 1 Ru", "bonds_to_the_slab_Å": {"Ru1–Al(s)": [2.4, 2.57], "Ru1–Ru(s)": [2.75, 2.76], "C2–Ru(s)": [2.04, 2.47], "C2–Al(s)": [2.34], "O3–Ru(s)": [2.27], "Cl4–Ru(s)": [2.44, 2.53], "Cl5–Ru(s)": [2.48]}, "own_bonds_Å": {"Ru1–C2": 1.96, "C2–O3": 1.24, "Ru1–Cl4": 2.47, "Ru1–Cl5": 2.48}, "bader_charge_e": -1.86, "bader_charges_e": {"Ru1": -0.17, "C2": 0.33, "O3": -1.08, "Cl4": -0.47, "Cl5": -0.48}, "work_function_eV": {"clean": 4.91, "with_it": 5.24}, "d_band_centre_of_the_bonded_atoms_when_clean_eV": -0.83, "largest_move_of_a_slab_atom_Å": 0.21, "wavenumbers_cm-1": "80 90 117 125 157 170 181 189 199 233 249 377 423 485 1467", "poses_and_their_eV_above_it_on_the_structures_mesh": [["Ru to 2 Al and 2 Ru; C to 1 Al and 2 Ru; O to 1 Ru; Cl to 2 Ru; Cl to 1 Ru", 0.0], ["Ru to 2 Al and 2 Ru; C to 1 Al and 2 Ru; O to 1 Ru; Cl to 2 Ru (×2)", 0.07], ["Ru to 1 Al and 2 Ru; C to 1 Ru; Cl to 1 Ru (×2)", 0.22]], "structure_Å": "Ru1 0.00 0.00 1.81; C2 1.92 0.31 1.61; O3 2.85 0.89 2.19; Cl4 -2.44 0.19 2.12; Cl5 -0.02 -2.42 2.37; Al(s) -0.78 -1.07 -0.19; Al(s) 0.84 1.56 -0.05; Ru(s) -1.68 1.43 0.16; Ru(s) 1.85 -0.94 0.00; Ru(s) 3.51 1.44 0.09; Ru(s) -3.39 -0.91 0.05; Ru(s) 0.09 -3.45 0.12"}, "run_times": ["a search for a fragment's poses with the learned potential PET-MAD (69 atoms): 408 s on 16 vCPUs (Intel Xeon).", "relaxations with a learned potential, and not DFT (69 atoms): 23 s on one shared H100.", "rev-vdW-DF2 relaxation of a slab, 6 runs (64 to 69 atoms): 22 to 287 s each on 16 vCPUs (AMD EPYC, Intel Xeon).", "rev-vdW-DF2 single point on a slab, with a search for lower electronic states, 4 runs (64 to 69 atoms): 40 to 566 s each on 16 vCPUs (AMD EPYC, Intel Xeon).", "r²SCAN+rVV10 single point on a slab, with a search for lower electronic states, 2 runs (64 to 69 atoms): 60 to 191 s each on 16 vCPUs (AMD EPYC, Intel Xeon).", "optB88-vdW single point on a slab, with a search for lower electronic states, 2 runs (64 to 69 atoms): 42 to 61 s each on 16 vCPUs (AMD EPYC, Intel Xeon).", "RPBE single point on a slab, with a search for lower electronic states, 2 runs (64 to 69 atoms): 22 to 70 s each on 16 vCPUs (Intel Xeon).", "rev-vdW-DF2 force constants of an adsorbate by finite differences in the DFT code (69 atoms): 560 s on 16 vCPUs (Intel Xeon)."]}